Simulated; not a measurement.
{"formula": "Ag2PbNpCl8", "space_group": "P-1", "property": "relaxed structure and formation energy", "method": {"name": "r²SCAN+U (U = 1 eV on Np)", "program": "dft", "known_error": "On 18 oxides and halides of Np and Pu in our tests, each left out of the fit of its elements' energies, it missed measured formation enthalpies by 0.04 eV per atom on average, but, partly against estimated enthalpies, it put some halides 0.05 to 0.27 too low."}, "notes": ["A learned potential took the relaxation's first steps, and DFT finished it. No distortion of lower symmetry was looked for, except any that an order of spins or orbitals brings, so the crystal may be unstable against one.", "The values with spin–orbit coupling rest on a further run, with no atom moved and the spins started along c. All the others leave it out. Without spin–orbit coupling, the formation energy of a compound of Pb or Bi is probably too low.", "The hull is built from a list of measured and predicted phases of these elements, in the same method. Most of those were relaxed by a learned potential and then loosely by DFT, which in a few left the potential's cell as it was.", "The energies of the metals with a U, and of O₂, F₂ and Cl₂, each have a shift that is fitted to measured formation enthalpies.", "In our tests on halides, partly against estimated enthalpies, the method favoured trivalent Np too much, by up to 0.25 eV per atom, which bears on the energy above the hull.", "A label such as Cl1 counts that element's sites, in the structure's order.", "The formation energy is relative to fcc Ag, fcc Pb, Np's fitted energy and Cl₂'s fitted energy.", "Our list of phases has no other structure of this formula, so none was compared.", "The moments on neptunium are the spins alone, without the orbital moment, which opposes the spin and is usually as large or larger. The real moments on neptunium, and their order, may be quite different, or they may vanish.", "Neptunium has no stable isotope, so this crystal is radioactive.", "The formation energy isn't corrected for spin–orbit coupling.", "In our tests on NpO₂ and PuO₂, the gap in r²SCAN+U was 0.9 to 1.4 eV too narrow (against the measured gaps in McCleskey et al., J. Appl. Phys. 113, 013515, 2013).", "r²SCAN+U can choose the wrong magnetic order, or give one to a crystal that really has none."], "caution": "Some of these results are doubtful; see the notes after them.", "values": {"formation_energy_eV_per_atom": -1.395, "energy_above_hull_meV_per_atom": 37, "band_gap_eV": 1.22, "gap_is_direct": true, "least_direct_gap_eV": 1.22, "density_g_per_cm3": 4.47, "volume_Å3_per_atom": 29.23, "magnetic_order": "ferromagnetic", "kind_of_order_is_decided_in_this_method": false, "net_moment_μB_per_formula_unit": 3.0, "band_gap_with_spin_orbit_eV": 1.23, "dimensions_of_bonding": 3, "is_polar": false, "nearest_neighbours_Å": {"Ag–Cl": 2.49, "Np–Cl": 2.6, "Pb–Cl": 2.84}, "neighbours": {"Ag": "4 Cl at 2.49 to 2.78 Å [AgCl₄, with angles of 93 to 142°]", "Pb": "6 Cl (2 at 2.84, 2 at 2.94 and 2 at 2.99 Å) [PbCl₆ octahedron, angles 75 to 105°]", "Np": "6 Cl (2 at 2.60, 2 at 2.62 and 2 at 2.68 Å) [NpCl₆ octahedron, angles 86 to 94°]", "Cl1": "1 Np at 2.68 Å, 1 Ag at 2.78 Å and 1 Pb at 2.99 Å", "Cl2": "1 Np at 2.62 Å and 1 Pb at 2.94 Å", "Cl3": "1 Ag at 2.49 Å and 1 Np at 2.60 Å", "Cl4": "2 Ag at 2.52 and 2.67 Å and 1 Pb at 2.84 Å"}, "shortest_distances_of_other_pairs_Å": {"Ag–Ag": 3.56}, "lowest_mixture_of_other_formulas": [{"formula": "Ag2NpCl6", "space_group": "Pnnm", "share_of_atoms": 0.75, "formation_energy_eV_per_atom": -1.448, "structure_is_from": "OQMD"}, {"formula": "PbCl2", "space_group": "Pnma", "share_of_atoms": 0.25, "formation_energy_eV_per_atom": -1.383, "structure_is_from": "the Materials Project"}], "energy_above_that_mixture_meV_per_atom": 37}, "structure": {"cell": {"a": 6.582, "b": 6.631, "c": 8.55, "alpha": 106.83, "beta": 89.4, "gamma": 100.58}, "sites": [["Ag", "2i", 0.4995, 0.6807, 0.1995], ["Pb", "1a", 0, 0, 0], ["Np", "1b", 0, 0, 0.5], ["Cl", "2i", 0.0921, 0.742, 0.2154], ["Cl", "2i", 0.1309, 0.7813, 0.6754], ["Cl", "2i", 0.3656, 0.2337, 0.5127], ["Cl", "2i", 0.4026, 0.256, 0.0703]], "relaxed_in": "r²SCAN+U (U = 1 eV on Np)", "before_relaxation": {"source": "a calculated one from the Alexandria database", "space_group": "P-1", "cell": {"a": 6.723, "b": 6.819, "c": 8.583, "alpha": 101.95, "beta": 90.89, "gamma": 99.07}, "sites": [["Ag", "2i", 0.4911, 0.6392, 0.2036], ["Pb", "1a", 0, 0, 0], ["Np", "1b", 0, 0, 0.5], ["Cl", "2i", 0.1175, 0.7691, 0.238], ["Cl", "2i", 0.1373, 0.7962, 0.6931], ["Cl", "2i", 0.344, 0.2424, 0.5203], ["Cl", "2i", 0.3825, 0.2599, 0.0563]]}}, "notes_on_the_results": {"notes": ["Another state ties with parallel spins, which are shown by convention.", "The lowest orders that were compared lie within 1 meV per magnetic atom of each other, so in this method the crystal would order only below about 10 K, if at all, unless other pairs of spins couple more strongly.", "Through its 4 Cl, Ag shares an edge with 1 Ag, and corners with 3 Pb and 2 Np. Through its 6 Cl, Pb shares edges with 2 Np, and corners with 6 Ag. Through its 6 Cl, Np shares edges with 2 Pb, and corners with 4 Ag.", "The magnetic order is undecided, since the lowest states are too close to rank with confidence.", "The gap depends on the order: in r²SCAN+U and on the same k-points, another state, with opposed spins and no net moment, has a gap that is 0.06 eV wider.", "Occupations of the f shells' natural orbitals, out of 1 for each spin, with U = 1 eV on Np: Np, majority 1.00 × 3, 0.18, 0.15, 0.13, 0.00 and minority 0.11, 0.10, 0.08, 0.03 × 2, 0.02, 0.00. These 5f orbitals are found without spin–orbit coupling, which would mix them, so the real states are combinations of them.", "The electrons with a U may settle in several states, and this is the lowest that a search found in this cell.", "The band gap is direct, at the zone-boundary point k = (0.5, 0, −0.5). Both edges of the gap belong to the majority spin. The conduction bands are as low at the zone-boundary point k = (0.5, 0, 0), to within 0.01 eV. Here k is in the reciprocal axes of the conventional cell."]}, "run_times": {"relaxation_and_ground_state": ["The learned potential PET-OMat, first guess at the structure, which DFT may not use (12 atoms): 8 s on 4 vCPUs (AMD EPYC).", "r²SCAN+U single point, 17 runs (spin-polarised): from 16 s (24 atoms, 9 k-points, light settings) to 2.4 min (24 atoms, 60 k-points) on 16 vCPUs (Intel Xeon), summing to 14 min.", "r²SCAN+U single point, 10 runs (12 atoms, light settings): from 19 s (18 k-points, spin-polarised) to 69 s (24 k-points, spin-polarised) on 4 vCPUs (Intel Xeon), summing to 7.5 min.", "r²SCAN+U search for the lowest filling of the orbitals, 2 runs (12 atoms, spin-polarised, light settings): 31 s (12 k-points) and 1.7 min (8 k-points) on 4 vCPUs (Intel Xeon).", "r²SCAN+U relaxation, 4 runs (spin-polarised): from 43 s (12 atoms, 36 k-points, 2 steps) to 25 min (24 atoms, 18 k-points, 17 steps) on 16 vCPUs (Intel Xeon), summing to 36 min.", "r²SCAN+U single point with band energies, 4 runs (12 atoms, spin-polarised): from 19 s (18 k-points, bands at 16 k-points) to 2.1 min (120 k-points, bands at 140 k-points) on 16 vCPUs (Intel Xeon), summing to 5.1 min.", "r²SCAN+U+SOC single point with band energies (12 atoms, 18 k-points, bands at 16 k-points): 50 s on 16 vCPUs (AMD EPYC).", "Together these used 15 vCPU-hours."]}}